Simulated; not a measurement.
{"formula": "Sc2PdAg", "space_group": "P4/mmm", "property": "surface energy and work function", "of": {"face": "(1 0 2)", "termination": "Sc2PdAg, with Sc2PdAg at 2.38 Å beneath it as cut"}, "method": {"name": "r²SCAN on a slab", "program": "dft", "known_error": "In our r²SCAN tests, work functions were 0.2 eV too low on average and up to 0.7 (37 faces of 16 crystals), and five elements' mean surface energies within 21% of measurement; compounds' are untested."}, "notes": ["The surface stress is rough: in our test on one face of a metal, it went from 0.8 to 1.9 N/m with the mesh and the thickness.", "The cut breaks 12.6 Sc–Ag (2.95 Å), 12.6 Sc–Pd (2.86 Å), 12.6 Sc–Sc (3.22 to 3.55 Å), 6.3 Pd–Ag (3.39 Å), 3.1 Ag–Ag (3.34 Å) and 3.1 Pd–Pd (3.34 Å) bonds per nm², for the two new faces together.", "The slab is bare and stoichiometric. A learned potential (PET-OMat) chose its cut and starting positions, from which r²SCAN relaxed it. A reconstruction may have been missed, and no other thickness was tried."], "caution": "The crystal's structure or ground state is in some doubt; see the notes after the results.", "values": {"surface_energy_J_per_m2": 1.22, "work_function_eV": 3.55, "tensile_surface_stress_averaged_over_directions_N_per_m": 1.3, "outer_atoms_move_out_from_slab_middle_A": {"Sc": 0.02, "Pd": -0.37, "Ag": -0.04}}, "structure": {"cell": {"a": 3.34, "c": 6.771}, "sites": [["Sc", "2g", 0, 0, 0.2378], ["Pd", "1c", 0.5, 0.5, 0], ["Ag", "1d", 0.5, 0.5, 0.5]], "relaxed_in": "r²SCAN", "starting_structure": "a calculated one, made by putting other elements into a structure from the Materials Project or the Crystallography Open Database and relaxing it with the learned potential PET-OMat", "slab": {"atoms": 28, "thickness_A": 16.6, "surface_cell": {"a": 3.34, "b": 9.51, "gamma": 90.0}}}, "ground_state": {"method": "r²SCAN", "program": "dft", "energy_above_hull_meV_per_atom": 3, "magnetic_order": "none"}, "notes_on_the_results": {"notes": ["The remaining notes are on the crystal's structure and ground state.", "Learned potentials relaxed some other structures of this formula and put them higher, and DFT didn't calculate them, so one may still be lower."]}, "run_times": {"this_property": ["The learned potential PET-OMat, first guess at the structure, which DFT may not use (4 atoms): 8 s on 4 vCPUs (Intel Xeon).", "The learned potential PET-OMat, screening and relaxations of candidate slabs, 4 runs (at most 112 atoms): from 23 s (1 face) to 2.3 min (14 faces) on 16 vCPUs (AMD EPYC), summing to 3.6 min.", "r²SCAN relaxation in a fixed cell, 3 runs (cell with vacuum): from 29 s (28 atoms, 44 k-points, 4 steps) to 68 s (40 atoms, 33 k-points, 5 steps) on 16 vCPUs, summing to 2.2 min.", "r²SCAN relaxation in a fixed cell (8 atoms, 121 k-points, cell with vacuum, 5 steps): 51 s on 4 vCPUs (Intel Xeon).", "r²SCAN single point, 3 runs (cell with vacuum): from 31 s (20 atoms, 136 k-points) to 57 s (28 atoms, 102 k-points) on 16 vCPUs, summing to 2.3 min.", "r²SCAN single point, 5 runs: from 18 s (4 atoms, 2,720 k-points) to 31 s (8 atoms, 1,360 k-points) on 4 vCPUs, summing to 2.0 min.", "Together these used 2.4 vCPU-hours.", "These runs were for 4 cuts of its faces together."]}}